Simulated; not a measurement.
{"formula": "BaPdWO6", "space_group": "P312", "property": "orbital make-up of the electronic states", "method": {"name": "r²SCAN, with Löwdin's projections of the states", "program": "our DFT code", "known_error": "In our tests on 61 crystals, our DFT code and VASP agreed within 0.05 eV on a centre and 1 point on a share nine times in ten, but another choice of orbitals often changes a share by 10 to 60% of itself, and typically moves a centre by 0.1 eV, or by 0.3 for an early metal's d and 0.7 for a metal's p."}, "notes": ["Our DFT code projects the states on free atoms' orbitals, made orthogonal by Löwdin's method, and our own script averages over energy, so counts and shares are approximate.", "A shell's centre is the mean energy of the middle 80% of its filled states, over all its element's atoms, and its marks are the means around their 10% and 90% points. Its count includes its share of the bonds, so a formally empty shell has one too.", "What a shell has below the lowest energy that is counted, as in the 2s bands of N, O and F, is left out, so its count can be short.", "Energies are from the valence-band top, and states are counted down to −12 eV, or −17 for Ba 5p. A shell may have gaps between its marks, so its centre is a mean and needn't be a level. Weight in a distant band can pull a mark far out, and the centre too.", "The shares of the highest filled and the lowest empty state are means over any states that are degenerate with them. Those within 0.3 eV can differ, since a flatter band nearby can outweigh that state.", "The rest of the states lies in shells that aren't named, such as most elements' outer s, or in no orbital, as between the atoms. Most metals' empty p shells aren't projected on, so their neighbours' counts and shares take in part of that weight.", "The empty d shell of Ba is projected on for the shares, and not for the counts.", "The d shell of Ba is wide enough to take in part of the neighbours' states, so its weight in the filled states can be too high.", "These states are calculated without spin–orbit coupling, which would split Ba 5p and W 5d.", "The remaining notes are on the crystal's structure and ground state.", "In our tests on compounds of Rh, Ir, Pd, Pt or Au with oxygen or a halogen, the gap in r²SCAN was typically 30 to 50% narrower than HSE06's, which may itself be too wide."], "structure": {"cell": {"a": 5.256, "c": 5.719}, "sites": [["Ba", "1a", 0, 0, 0], ["Pd", "1d", "1/3", "2/3", 0.5], ["W", "1f", "2/3", "1/3", 0.5], ["O", "6l", 0.3895, 0.0112, 0.6897]], "relaxed_in": "r²SCAN", "starting_structure": "a calculated one from the Alexandria database"}, "values": {"filled_shells": {"Ba 5p": {"electrons_per_atom": 5.9, "centre_eV": -10.6, "lower_mark_eV": -10.7, "upper_mark_eV": -9.5}, "Pd 4d": {"electrons_per_atom": 7.8, "centre_eV": -3.59, "lower_mark_eV": -5.9, "upper_mark_eV": -0.5}, "W 5d": {"electrons_per_atom": 3.0, "centre_eV": -4.6, "lower_mark_eV": -5.9, "upper_mark_eV": -1.9}, "O 2p": {"electrons_per_atom": 4.9, "centre_eV": -2.86, "lower_mark_eV": -5.6, "upper_mark_eV": -0.8}}, "shares_within_0.3_eV_of_the_valence_band_top_percent": {"O 2p": 65, "Pd 4d": 31, "W 5d": 1, "Ba 5d": 1, "the rest": 2}, "shares_within_0.3_eV_of_the_conduction_band_bottom_percent": {"O 2p": 43, "Pd 4d": 37, "W 5d": 11, "Ba 5d": 2, "the rest": 6}, "shares_of_the_highest_filled_state_percent": {"O 2p": 67, "Pd 4d": 31, "the rest": 2}, "shares_of_the_lowest_empty_state_percent": {"O 2p": 42, "Pd 4d": 38, "W 5d": 11, "Ba 5d": 3, "the rest": 6}}, "ground_state": {"method": "r²SCAN", "program": "our DFT code", "energy_above_hull_meV_per_atom": 79, "magnetic_order": "none"}, "notes_on_the_results": {"notes": ["The highest energy at which Ba 5p holds most of the states is −10.41 eV, and the next band begins 4.30 eV above that."]}, "run_times": {"this_property": ["Our DFT code, r²SCAN single point with density of states, 2 runs (9 atoms, 180 k-points, 1,440-point k-mesh for the density of states): 15 to 17 s each on 16 vCPUs (AMD EPYC).", "Of these, the runs added for the analysis of the shells (methods run: r²SCAN) used 4.5 vCPU-minutes.", "Of these, the runs added for the analysis of the band edges (methods run: r²SCAN) used 4.0 vCPU-minutes.", "A calculation may also rest on runs that weren't added for it."]}}